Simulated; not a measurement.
{"subject": "Diffusion of one O adatom on Fe(110)", "series": ["Adatoms on Fe(110), in which the adatom changes", "O adatoms on metals' bcc (110) faces, in which the substrate's metal changes"], "substrate": "The cell has Fe₆₄ and one adatom, in 9.91 × 9.91 Å at 109°, and is 21.6 Å high. It was cut from the bcc crystal (a = 2.861 Å in RPBE), with close-packed rows along x, and its lowest 32 atoms are held. In RPBE the slab's moments of over 0.3 μB are all parallel. The clean slab was relaxed in each semilocal method, also from one random shake, which found nothing lower by over 0.02 eV. No other reconstruction was tried, whatever the real face does.", "method": {"RPBE": "Plane-wave PAW in the DFT code, with a cutoff of 510 eV (the middle of a smooth one), 3 × 3 k-points centred on Γ, Gaussian smearing of 0.15 eV extrapolated to zero, and a dipole correction. Spin is collinear, with a free moment. Each site and saddle is converged to 0.03 eV/Å on DFT's own forces, and each saddle's DFT curvature along its path is negative or nearly zero, unless a doubt says otherwise. Forces had an SCF tolerance of 1e-6 eV an atom, which is looser than the default. Each energy had the default, and the program's search for lower electronic states. In a magnetic slab that search keeps the order of the slab's moments.", "r²SCAN+rVV10": "Converged in the same way at its own lattice constant (-0.2%), with a cutoff of 570 eV. Its points began at RPBE's, and it had no search of its own for other sites or paths.", "search": "The learned potential PET-MAD-S v1.6.0, corrected to this case's 65 RPBE points, proposed the structures. From 6 unlike places it found 50 sites and traced 70 paths between sites. Exchange with the surface's atoms isn't covered. Every energy here is DFT's, but which sites a saddle joins, and the stability of each point in other directions, rest on that corrected potential.", "left_out": "The energies have no zero-point or thermal part, and no spin–orbit coupling. The cell is neutral, and the surface has no defects but those named."}, "known_errors": ["Against 87 measured barriers on flat faces, mostly of metals, r²SCAN+rVV10's median error is 26% (0.08 eV), more often too high than too low, which misses our mark of 20%. Between cases that share an adatom or a substrate and differ by over 0.1 eV, it has the right order in 169 of 186 pairs, with a mean error of 47% of the mean difference. The measurements have errors too, and those of different laboratories sometimes differ severalfold. On the 67 that all three have, the median errors are 25% in r²SCAN+rVV10, 26% in PBEsol and 19% in RPBE.", "Against 26 measured adsorption energies of metal atoms, nearly all on metals, r²SCAN+rVV10's median error is 26% (0.53 eV; always guessing the measured median gives 15%), and it binds too strongly in 21. That misses our mark of 10%.", "A harder search from other starts, begun on another potential, was made for 24 random cases of this sort. It changed none of 31 barriers by over 0.03 eV, and 2 more had a value in only one of the searches. Rearranged structures are only met by chance, and it met one over 0.1 eV below the usual search's lowest in 1 of those cases. In one its lowest site was 1.6 eV (20%) higher.", "In 15 random cases on flat metals, two more layers with a finer k-mesh and more vacuum changed barriers by a mean of 0.01 eV (2% of their mean size) and at most 0.03 eV, and adsorption energies by a mean of 0.04 eV (1% or less of their mean size) and at most 0.14 eV. In 1 case the larger cell gave no barrier. In one more the two cells' lowest sites were unlike structures, 2.8 eV apart.", "In 11 random cases on flat metals, a wider cell changed barriers by a mean of 0.01 eV (3% of their mean size) and at most 0.07 eV, and adsorption energies by a mean of 0.04 eV (1% of their mean size) and at most 0.11 eV. In one more the two cells' lowest sites were unlike structures, 1.1 eV apart."], "meanings": "An adsorption energy is from the clean slab and the free atom, and is negative where the atom binds. A barrier for hopping is the highest saddle on the lowest route that was found from the adatom's lowest site to a copy of it, less that site's energy. A structure counts as rearranged, and not as a site, if an atom of the slab has left its place, or if the adatom lies over 2 Å below where it would touch the slab from above (by covalent radii).", "doubts": ["Some of these results are doubtful; see the notes after them."], "energies_eV": {"adsorption energy": {"RPBE": -5.975, "r²SCAN+rVV10": -6.627}}, "not_found": ["RPBE has no barrier for hopping in the easiest direction, as its search ended with no route whose site and highest saddle it had both matched to converged ones."], "sites_and_saddles_in_RPBE": {"lowest site": {"place": "0.2 Å from a threefold site", "nearest_neighbours_A": "2 Fe at 1.87, 1 Fe at 1.93", "height_over_the_clean_slab's_outermost_atom_A": 1.11, "most_displaced_atom_of_the_slab": "Fe, by 0.08 Å", "adatom's_Bader_charge_e": -1.02, "adatom's_Hirshfeld_moment_muB_along_the_top_layer's": 0.11, "change_in_the_work_function_eV": 0.07, "atoms_around_the_adatom_A": "O 0.00 0.00 0.00; Fe -1.21 -0.92 -1.09; Fe 0.47 1.45 -1.09; Fe 1.32 -0.93 -1.06; Fe -2.05 1.45 -1.13; Fe -0.39 0.27 -3.16; Fe 2.93 1.44 -1.14; Fe -0.38 -3.25 -1.14; Fe 0.45 -2.06 -3.14; Fe 2.09 0.27 -3.14; Fe -0.38 3.76 -1.12; Fe -3.67 -0.89 -1.12; Fe 2.11 -3.25 -1.12; Fe 3.76 -0.91 -1.12"}}, "clean_surface": {"work_function_eV": {"RPBE": 4.62, "r²SCAN+rVV10": 4.99}, "top_layer's_d_band_centre_from_the_Fermi_level_eV": {"RPBE": {"Fe": -0.7}}, "largest_Hirshfeld_moment_of_an_atom_muB": {"RPBE": 2.73, "r²SCAN+rVV10": 2.88}}, "free_atom": {"moment_muB": {"RPBE": 2.0, "r²SCAN+rVV10": 2.0}}, "notes_on_the_results": {"doubts": ["The search in RPBE stopped at its limit of paths or time, with rival routes untraced, so a barrier may be too high."]}, "run_times": ["r²SCAN+rVV10 relaxation of a bulk metal in the DFT code (1 atoms): 10 s on 8 vCPUs (AMD EPYC).", "r²SCAN+rVV10 relaxation of a clean slab (64 atoms): 313 s on 16 vCPUs (AMD EPYC).", "RPBE relaxation of a bulk metal in the DFT code (1 atoms): 7 s on 8 vCPUs (AMD EPYC).", "RPBE relaxation of a clean slab, 2 runs (64 atoms): 170 to 349 s each on 16 vCPUs (Intel Xeon).", "search for sites and paths on the learned potential PET-MAD-S v1.6.0 (65 atoms): 8,165 s on 8 vCPUs (AMD EPYC).", "RPBE single points that steer the search in the DFT code, 13 runs (65 atoms): 15 to 46 s each on one H100.", "search for sites and paths on the learned potential PET-MAD-S v1.6.0, corrected to the DFT points so far, 3 runs (65 atoms): 9,625 to 16,224 s each on 16 vCPUs (AMD EPYC).", "RPBE points that settle a minimum, and its search for lower states, in the DFT code, 3 runs (65 atoms): 73 to 164 s each on one H100.", "RPBE points that settle a saddle, and its search for lower states, in the DFT code, 2 runs (65 atoms): 31 to 37 s each on one H100.", "RPBE single point of a clean slab, with the search for lower states, in the DFT code (64 atoms): 21 s on one H100.", "RPBE states of a free atom in the DFT code (1 atoms): 16 s on 8 vCPUs (AMD EPYC).", "r²SCAN+rVV10 single point of a clean slab, with the search for lower states, in the DFT code (64 atoms): 31 s on one H100.", "r²SCAN+rVV10 states of a free atom in the DFT code (1 atoms): 51 s on 8 vCPUs (AMD EPYC).", "r²SCAN+rVV10 points that settle a minimum, and its search for lower states, in the DFT code (65 atoms): 92 s on one H100."]}